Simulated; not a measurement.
{"formula": "PtSeS", "space_group": "P3m1", "property": "band gap under pressure", "method": {"name": "r²SCAN+rVV10, from cells of slightly less and more volume with the shape and atoms relaxed, at 0 K", "program": "our DFT code", "known_error": "In our tests of r²SCAN on nine mostly stiff crystals without moments, the gap's dE/d ln V was on average 1.0 eV from the measured one and its dE/dP 7 meV per GPa, though a soft crystal's error per GPa can be many times that."}, "notes": ["Its molecules, chains or layers are only weakly bound to one another, so the modulus, and any slope per GPa, is rough.", "The slopes leave out spin–orbit coupling, which can change them."], "caution": "The crystal's structure or ground state is in some doubt; see the notes after the results.", "structure": {"cell": {"a": 3.641, "c": 5.179}, "sites": [["Pt", "1a", 0, 0, 0], ["Se", "1b", "1/3", "2/3", 0.256], ["S", "1c", "2/3", "1/3", 0.7678]], "relaxed_in": "r²SCAN+rVV10", "starting_structure": "a calculated one from the Materials Project"}, "values": {"gap_slope_with_pressure_meV_per_GPa": -318, "gap_slope_with_log_volume_eV": 7.84, "least_direct_gap_slope_with_log_volume_eV": 3.44, "hydrostatic_bulk_modulus_GPa": 24.6}, "ground_state": {"method": "r²SCAN+rVV10", "program": "our DFT code", "energy_above_hull_meV_per_atom": 11, "band_gap_eV": 0.24, "band_gap_with_spin_orbit_eV": 0.25, "magnetic_order": "none"}, "repeats": [{"of": "a calculation under pressure", "report": ["This is VASP's calculation of the response to pressure, in r²SCAN+rVV10, after the crystal was relaxed again.", "Under pressure: with 1% less and more volume (steps of 0.01 in ln V), and the shape and atoms relaxed, the pressure changes by +0.26 and −0.22 GPa, which is a bulk modulus of 24.1 GPa.", "The r²SCAN+rVV10 gap changes by −78 meV when squeezed and by +79 meV when stretched, so dE/d ln V is 7.87 eV and dE/dP is −326.5 meV per GPa.", "The least direct gap changes by −34 meV when squeezed and by +36 meV when stretched, so its dE/d ln V is 3.50 eV and its dE/dP is −144.9 meV per GPa.", "To allow for noise, this repeat takes a kink 1.5 times as large as a first run would. It may leave a strained cell's shape less fully relaxed, and doesn't refine its search for the band edges."], "run_times": {"this_calculation": ["The learned potential PET-OMat, finite-difference Hessian to precondition DFT's relaxation, 4 runs (3 atoms): 6 to 7 s each on 4 vCPUs (Intel Xeon), summing to 27 s."]}}], "notes_on_the_results": {"notes": ["With 1% less and more volume (steps of 0.01 in ln V), and the shape and atoms relaxed, the pressure changes by +0.26 and −0.23 GPa, which is a bulk modulus of 24.6 GPa. Each 1% of volume changes a by −0.02% and c by 1.05%.", "The r²SCAN+rVV10 gap changes by −78 meV when squeezed and by +79 meV when stretched, so dE/d ln V is 7.84 eV and dE/dP is −318.3 meV per GPa.", "The least direct gap changes by −33 meV when squeezed and by +36 meV when stretched, so its dE/d ln V is 3.44 eV and its dE/dP is −139.5 meV per GPa.", "The remaining notes are on the crystal's structure and ground state.", "In r²SCAN+rVV10, a gap as narrow as this crystal's is often half the real one, or less."]}, "run_times": {"this_property": ["Our DFT code, r²SCAN+rVV10 relaxation in a fixed cell, 5 runs (3 atoms, 700 k-points): from 12 s (1 step) to 24 s (4 steps) on 4 vCPUs (AMD EPYC), summing to 86 s.", "Our DFT code, r²SCAN+rVV10 single point with band energies, 3 runs (3 atoms, 450 k-points): from 13 s to 21 s (both of those: bands at 234 k-points) on 4 vCPUs (AMD EPYC), summing to 49 s.", "Together these used 9.0 vCPU-minutes."]}}